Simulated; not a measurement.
{"formula": "CdC4O4·2H2O", "space_group": "P2_1/c", "property": "refractive index and optical absorption", "method": {"name": "r²SCAN+rVV10 by independent particles, moved to HSE06's gap, without excitons, local fields, phonons or spin–orbit coupling", "program": "dft", "known_error": "In our tests on 54 crystals with direct gaps over 1.2 eV, it missed the refractive index measured below the gap by 3% on average, while Abbe numbers were about a quarter too high, and absorption near the edge was often only half the measured."}, "notes": ["Local fields, which are strong in a molecule or a molecular ion, would lower the index most along its bonds, and can halve the birefringence, though they hardly changed a carbonate's.", "Coordinates of k are in the reciprocal axes of the conventional cell.", "The remaining notes are on the crystal's structure and ground state.", "The gap in r²SCAN+rVV10 is typically 20 to 30% too narrow, by our tests."], "values": {"refractive_index_at_long_wavelengths": 1.82, "electronic_permittivity": 3.31, "refractive_index_at_589_nm": 1.88, "refractive_index_at_589_nm_by_polarisation": {"nearly perpendicular to the ab plane": 1.55, "along b": 2.01, "at 5° from a": 2.02}, "birefringence_at_long_wavelengths": 0.415, "birefringence_at_589_nm": 0.473, "abbe_number": 19, "onset_of_direct_absorption_at_1_per_μm_eV": 4.29, "onset_above_band_gap_eV": 0.18, "onset_of_direct_absorption_at_10_per_μm_eV": 4.46, "direct_absorption_at_589_nm_per_μm": 0, "efficiency_of_an_ideal_solar_cell_0.5_μm_thick_by_direct_absorption_percent": 0.0}, "structure": {"cell": {"a": 8.256, "b": 11.976, "c": 6.132, "beta": 104.84}, "sites": [["Cd", "4e", 0.23, 0.1308, 0.1912], ["H", "4e", 0.0456, 0.5572, 0.7717], ["H", "4e", 0.2378, 0.5953, 0.8245], ["H", "4e", 0.257, 0.14, 0.6638], ["H", "4e", 0.4289, 0.1893, 0.623], ["C", "4e", 0.1591, 0.6561, 0.3364], ["C", "4e", 0.2263, 0.5446, 0.3172], ["C", "4e", 0.3192, 0.704, 0.3225], ["C", "4e", 0.3847, 0.5921, 0.2996], ["O", "4e", 0.0275, 0.6996, 0.3618], ["O", "4e", 0.1619, 0.5316, 0.8247], ["O", "4e", 0.1731, 0.055, 0.8202], ["O", "4e", 0.3027, 0.1958, 0.5744], ["O", "4e", 0.3756, 0.6987, 0.831], ["O", "4e", 0.4822, 0.0515, 0.2256]], "relaxed_in": "r²SCAN+rVV10", "starting_structure": "a measured one from the Crystallography Open Database"}, "ground_state": {"method": "r²SCAN+rVV10", "program": "dft", "energy_above_hull_meV_per_atom": 207, "magnetic_order": "none"}, "notes_on_the_results": {"notes": ["Every transition is moved up by 1.01 eV, which makes the least direct gap 4.11 eV, as in HSE06. That is also its band gap.", "The transition across r²SCAN+rVV10's least direct gap, at a point near k = (0.05, 0, −0.01), is forbidden or nearly so: its Kane energy 2|p|²/m is under 0.01 eV. The first transition at that point whose mean Kane energy is 1 eV or more lies 0.92 eV higher.", "Some polarisation reaches 1 per μm at 4.26 eV, and at 4.39 eV all of them do, a spread of 0.13 eV. The first polarisation lies along b and the last at 32° from c, 90° apart.", "Up to 11 eV, the mean ε₂, smoothed by 0.1 eV, has peaks of 7.9 at 5.0 eV and 3.3 at 8.2 eV.", "The onsets share the error of HSE06's gap. In our tests on crystals other than halides to which it gave 4 to 6 eV, HSE06 missed 14 measured band gaps by 0.4 eV on average, nearly always too narrow, and 28 edges of absorption by as much, either way."]}, "run_times": {"this_property": ["HSE06 single point with band energies (60 atoms, 12 k-points, bands at 8 k-points): 1.7 min on 16 vCPUs (Intel Xeon).", "r²SCAN+rVV10 single point with independent-particle optics (60 atoms, 40 k-points, 295 bands, k·p interpolation between the k-points): 1.8 min on 16 vCPUs (Intel Xeon).", "r²SCAN+rVV10 single point with independent-particle optics (60 atoms, 40 k-points, 1 k-point for the optics, 84 empty bands): 39 s on 16 vCPUs (Intel Xeon).", "Together these used 66 vCPU-minutes."]}}